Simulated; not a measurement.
{"material": "amorphous SiO₂/largely crystalline HfO₂ with an oxide layer of 75% Ge and 25% Pm", "family": "dipole layers between amorphous silica and largely crystalline hafnia", "design": {"dopant": "Ge", "codopant": "Pm", "share": 25}, "added_cations_1e14_per_cm2": {"Ge": 5.44, "Pm": 1.81}, "method": "Learned potentials made this structure. NEP89 quenched the two films, and PET-MAD relaxed them, and then, with every mass set to 25 u, melted the middle of the stack at 5000 K, held it at 3200 K for 4.5 ps, cooled it to 1400 K in 9 ps and then to 100 K, and relaxed it. r²SCAN in our DFT code at 500 eV (PAW, Γ point, dipole correction) then relaxed it for up to 12 steps, towards 0.12 eV/Å. Atoms tagged 0 stayed where the potentials put them, and those tagged 2 moved as one body. The undoped stacks' and crystalline oxides' values were calculated beforehand in our DFT code, with the same PAW files. A threshold shift is the vacuum step of a blank, which is the same stack with a layer of HfO₂, less this stack's. The learned potential is poor for open 4f shells, so it melted La in place of Pm, and only the DFT relaxation tells the two apart. There Pm is trivalent, with its 4f electrons held in the core, so their levels are left out of the gap.", "check_against_measurements": "This method missed its check: for six elements, differences between mean shifts were 0.32 V off, where 0.25 was allowed and predicting no change gives 0.44. That supports a large change's direction, and not its size. The other quantities are unchecked. No measured shift was compared for Ge. No measured shift was compared for Pm.", "limits": "There is no silicon channel, gate metal or fixed charge, and the layer was put at the interface by hand. The potentials have no explicit long-range electrostatics. PET-MAD's energies favour large dipoles more than r²SCAN's do, so it probably exaggerates differences between layers. The slab's free faces can set its gap. The melt's height is fixed by an assumed volume for each oxide, which the added thickness mostly repeats.", "note": "This is one small glass. Its step scatters from glass to glass by 0.6 to 1.2 V, depending on the layer, so only the mean of many is a prediction. A state's shares are as our DFT code divides it among the atoms, and another division would give other shares.", "caution": "Some of these results are doubtful; see the notes after them.", "zero_of_the_shifts": "The blank only adds HfO₂ to HfO₂, which should shift nothing, yet its vacuum step lies 0.26 ± 0.05 V from that of the stack with no layer, for an unknown cause. So the zero of these shifts is unsure by about that much, and those from the blank were mostly more negative than the measured ones. This layer's mean shift is negative from the blank and positive from the stack with no layer, so the calculation doesn't show which way it moves a threshold.", "threshold_shift_of_all_cells_V": {"mean": -0.128, "standard_error": 0.075, "cells": 126, "mean_from_the_stack_with_no_layer": 0.147}, "r2SCAN": {"vacuum_step_hafnia_less_silica_eV": -1.716, "slab_gap_eV": 3.896, "highest_filled_state_shares": {"Si": 0.01, "O": 0.95, "Hf": 0.01, "Ge": 0.01, "Pm": 0.01}, "lowest_empty_state_shares": {"Si": 0.02, "O": 0.59, "Hf": 0.08, "Ge": 0.29, "Pm": 0.02}, "threshold_shift_V": 0.469, "largest_force_left_eV_per_angstrom": 0.06, "dopants": {"Ge": {"effective_coordination_number": 3.93, "oxygen_bond_angstrom": 1.759, "share_of_its_oxygens_on_Si": 0.21, "share_of_its_oxygens_on_Hf": 0.42}, "Pm": {"effective_coordination_number": 4.04, "oxygen_bond_angstrom": 2.273, "share_of_its_oxygens_on_Si": 0.6, "share_of_its_oxygens_on_Hf": 0.2}}, "Si_O_Si_bridges": 43, "oxygens_on_one_Si": 10, "O_O_bonds": 0}, "structure_from_the_learned_potentials": {"cell_angstrom": [10.5, 10.5, 29.0], "elements": "Si O O O O O O Si O Si O O Si O Si Si O O O O O O O Si O Si Si Si O Si O O Si O Si O O O Si Si O O O O O O Si Si O O O O O O Si Si O O O O O Si Si O O O O Si O Si O Si Hf O O Hf O O Hf Hf Hf O O Hf O O Hf O O O O O O Hf Hf O O Hf O O O O O O O O Hf O O Hf O O Hf Hf O O Hf O O O O O O Hf O Hf O O O Hf O O O Hf Hf Hf Hf O O O O O Hf Hf Ge O Ge O O O O O O Ge Pm O Ge O O Ge Ge O O Pm O O O", "tags": "11101010101011101001100101010110001111101001011000011100110100110100000121111222111222112121221211121112111222122122121122212111121221212121222211111111111111111111111", "positions_angstrom": [[6.761, 4.521, 11.813], [3.505, 10.126, 10.451], [0.384, 4.117, 13.17], [4.388, 4.452, 6.017], [2.976, 6.348, 12.415], [7.135, 4.186, 5.95], [9.61, 2.023, 11.195], [8.097, 5.47, 6.326], [4.51, 1.604, 11.817], [2.338, 1.19, 5.762], [5.914, 1.241, 9.742], [5.652, 2.505, 7.395], [5.855, 7.756, 9.579], [7.133, 6.752, 9.681], [7.044, 7.104, 13.291], [0.326, 8.301, 8.387], [0.057, 8.509, 15.195], [5.387, 7.601, 7.995], [7.51, 8.94, 6.928], [8.85, 9.807, 11.027], [0.97, 0.4, 9.885], [2.685, 3.723, 7.73], [7.8, 0.941, 7.519], [0.559, 1.822, 10.579], [9.202, 10.196, 5.373], [5.806, 1.678, 12.733], [0.176, 9.542, 5.704], [0.803, 4.819, 16.648], [9.549, 5.746, 5.625], [4.358, 1.026, 10.317], [9.702, 7.431, 12.205], [5.148, 8.707, 5.733], [6.307, 1.23, 8.166], [0.181, 9.492, 7.319], [1.944, 9.656, 10.247], [3.195, 3.124, 13.686], [9.832, 8.071, 9.6], [4.739, 7.32, 10.671], [7.321, 5.277, 9.048], [5.132, 10.328, 5.99], [6.77, 3.022, 12.555], [1.743, 5.409, 5.79], [5.978, 4.854, 8.231], [1.647, 1.931, 11.803], [0.517, 6.892, 7.597], [3.5, 2.002, 9.419], [4.508, 6.412, 12.032], [0.481, 6.482, 6.023], [0.49, 7.967, 5.237], [2.345, 2.781, 5.304], [3.814, 0.568, 5.444], [6.409, 9.241, 10.038], [1.823, 8.608, 9.036], [7.54, 5.604, 12.77], [2.765, 4.144, 6.159], [6.256, 7.944, 6.665], [7.504, 4.328, 10.37], [0.917, 6.087, 15.665], [8.501, 5.274, 7.901], [6.802, 0.454, 12.274], [6.557, 0.323, 5.327], [7.849, 10.387, 6.258], [7.29, 9.629, 11.373], [1.067, 8.99, 11.483], [1.267, 0.123, 5.132], [0.973, 2.799, 9.352], [5.297, 0.058, 7.615], [2.272, 2.344, 8.475], [1.971, 1.234, 7.345], [5.749, 4.013, 6.841], [7.004, 6.656, 6.046], [9.959, 8.592, 11.153], [10.007, 2.174, 23.433], [4.615, 0.333, 19.961], [7.16, 3.859, 20.043], [0.686, 5.784, 19.728], [9.925, 0.507, 19.612], [3.609, 3.923, 23.859], [2.167, 7.422, 22.337], [4.758, 5.672, 23.425], [3.337, 3.759, 18.669], [7.416, 9.174, 18.389], [4.823, 5.072, 18.07], [10.005, 5.674, 23.441], [6.007, 5.672, 21.84], [6.049, 0.421, 23.807], [0.533, 2.195, 19.761], [1.917, 3.951, 20.232], [8.858, 7.425, 23.868], [4.854, 7.388, 19.131], [8.861, 0.43, 23.867], [1.958, 0.393, 20.197], [8.858, 3.922, 23.863], [4.756, 9.169, 23.431], [0.659, 9.234, 19.746], [0.757, 9.167, 21.856], [7.078, 4.233, 16.337], [8.31, 3.926, 17.992], [1.967, 2.141, 18.291], [0.8, 3.925, 23.806], [7.075, 7.432, 20.272], [1.764, 5.066, 18.009], [0.763, 1.672, 14.425], [3.285, 9.17, 22.043], [9.823, 7.47, 20.229], [4.693, 9.481, 17.773], [0.932, 7.885, 16.836], [8.536, 2.175, 22.044], [0.801, 0.424, 23.806], [7.422, 7.424, 22.334], [9.92, 8.965, 18.009], [3.609, 7.422, 23.858], [10.008, 9.173, 23.443], [5.921, 5.597, 19.757], [8.535, 9.176, 22.056], [3.281, 5.672, 22.042], [8.701, 0.275, 17.843], [0.764, 2.173, 21.85], [7.524, 5.784, 18.408], [7.109, 0.436, 20.24], [0.755, 5.677, 21.854], [3.288, 2.171, 22.049], [6.05, 3.929, 23.806], [5.985, 2.101, 19.735], [3.61, 0.42, 23.862], [5.898, 9.249, 19.712], [4.63, 3.895, 20.18], [5.539, 6.847, 16.324], [10.287, 6.512, 17.953], [7.423, 0.425, 22.339], [7.901, 7.612, 14.591], [8.534, 5.675, 22.053], [6.049, 7.418, 23.802], [8.553, 7.512, 18.749], [7.42, 3.925, 22.334], [3.284, 0.422, 18.464], [4.756, 2.172, 23.438], [9.167, 10.192, 13.515], [6.01, 2.178, 21.855], [1.848, 7.403, 20.108], [0.799, 7.424, 23.816], [6.01, 9.168, 21.849], [2.171, 3.922, 22.333], [2.172, 0.421, 22.335], [5.596, 5.073, 16.464], [9.921, 3.849, 19.424], [4.414, 7.744, 17.411], [4.551, 2.144, 18.23], [2.89, 7.504, 16.675], [7.584, 2.01, 18.167], [8.261, 10.129, 16.037], [5.217, 4.961, 11.648], [5.41, 6.907, 13.345], [8.919, 9.091, 14.793], [9.031, 1.85, 13.297], [2.983, 1.287, 16.028], [4.009, 2.451, 15.067], [5.4, 1.628, 14.319], [9.826, 4.176, 16.758], [1.22, 1.894, 16.164], [1.543, 2.855, 13.273], [4.354, 3.936, 15.908], [10.327, 1.33, 17.028], [0.905, 6.439, 13.293], [1.853, 9.464, 18.065], [1.657, 3.584, 15.981], [7.123, 8.33, 12.27]]}, "structure_after_r2SCAN": {"cell_angstrom": [10.5, 10.5, 29.0], "elements": "Si O O O O O O Si O Si O O Si O Si Si O O O O O O O Si O Si Si Si O Si O O Si O Si O O O Si Si O O O O O O Si Si O O O O O O Si Si O O O O O Si Si O O O O Si O Si O Si Hf O O Hf O O Hf Hf Hf O O Hf O O Hf O O O O O O Hf Hf O O Hf O O O O O O O O Hf O O Hf O O Hf Hf O O Hf O O O O O O Hf O Hf O O O Hf O O O Hf Hf Hf Hf O O O O O Hf Hf Ge O Ge O O O O O O Ge Pm O Ge O O Ge Ge O O Pm O O O", "tags": "11101010101011101001100101010110001111101001011000011100110100110100000121111222111222112121221211121112111222122122121122212111121221212121222211111111111111111111111", "positions_angstrom": [[6.822, 4.24, 11.76], [3.561, 10.062, 10.372], [0.518, 4.035, 13.204], [4.388, 4.452, 6.017], [3.05, 6.105, 12.504], [7.135, 4.186, 5.95], [9.654, 1.868, 11.125], [8.097, 5.47, 6.326], [4.563, 1.444, 11.822], [2.338, 1.19, 5.762], [5.944, 1.189, 9.744], [5.652, 2.505, 7.395], [5.845, 7.619, 9.598], [7.146, 6.647, 9.708], [7.138, 6.761, 13.286], [0.326, 8.301, 8.387], [0.252, 7.833, 15.328], [5.387, 7.601, 7.995], [7.51, 8.94, 6.928], [8.919, 9.668, 11.266], [1.055, 0.391, 9.778], [2.685, 3.723, 7.73], [7.8, 0.941, 7.519], [0.61, 1.773, 10.522], [9.202, 10.196, 5.373], [5.859, 1.45, 12.734], [0.176, 9.542, 5.704], [1.068, 4.202, 16.851], [9.549, 5.746, 5.625], [4.381, 0.977, 10.286], [9.996, 7.239, 12.241], [5.148, 8.707, 5.733], [6.307, 1.23, 8.166], [0.181, 9.492, 7.319], [1.991, 9.636, 10.193], [3.212, 2.908, 13.768], [9.87, 8.101, 9.648], [4.763, 7.104, 10.699], [7.339, 5.191, 9.047], [5.132, 10.328, 5.99], [6.888, 2.73, 12.491], [1.743, 5.409, 5.79], [5.978, 4.854, 8.231], [1.705, 1.864, 11.738], [0.517, 6.892, 7.597], [3.509, 1.984, 9.425], [4.567, 6.154, 12.054], [0.481, 6.482, 6.023], [0.49, 7.967, 5.237], [2.345, 2.781, 5.304], [3.814, 0.568, 5.444], [6.43, 9.082, 10.127], [1.84, 8.561, 9.012], [7.622, 5.298, 12.708], [2.765, 4.144, 6.159], [6.256, 7.944, 6.665], [7.522, 4.145, 10.289], [1.2, 5.464, 15.843], [8.501, 5.274, 7.901], [6.842, 0.171, 12.365], [6.557, 0.323, 5.327], [7.849, 10.387, 6.258], [7.334, 9.352, 11.452], [1.144, 9.055, 11.478], [1.267, 0.123, 5.132], [0.981, 2.816, 9.345], [5.297, 0.058, 7.615], [2.272, 2.344, 8.475], [1.971, 1.234, 7.345], [5.749, 4.013, 6.841], [7.004, 6.656, 6.046], [10.106, 8.466, 11.243], [10.331, 1.453, 23.681], [4.942, -0.384, 20.243], [7.485, 3.145, 20.272], [1.047, 5.071, 19.949], [10.299, -0.169, 19.734], [3.933, 3.201, 24.108], [2.49, 6.7, 22.586], [5.081, 4.95, 23.674], [3.66, 3.016, 18.866], [7.768, 8.488, 18.675], [5.16, 4.346, 18.316], [10.329, 4.952, 23.69], [6.331, 4.951, 22.089], [6.373, -0.3, 24.055], [0.883, 1.52, 20.014], [2.247, 3.265, 20.471], [9.181, 6.703, 24.116], [5.198, 6.668, 19.338], [9.184, -0.291, 24.116], [2.282, -0.362, 20.476], [9.182, 3.2, 24.111], [5.079, 8.447, 23.68], [0.98, 8.513, 19.971], [1.08, 8.445, 22.104], [7.295, 3.502, 16.596], [8.598, 3.216, 18.214], [2.312, 1.401, 18.593], [1.124, 3.203, 24.054], [7.401, 6.711, 20.513], [2.077, 4.328, 18.204], [0.667, 1.46, 14.266], [3.608, 8.449, 22.292], [10.152, 6.766, 20.454], [5.003, 8.785, 18.031], [1.207, 7.233, 16.998], [8.86, 1.453, 22.292], [1.124, -0.298, 24.054], [7.746, 6.702, 22.582], [10.237, 8.253, 18.204], [3.932, 6.7, 24.107], [10.331, 8.451, 23.691], [6.247, 4.876, 19.994], [8.859, 8.454, 22.305], [3.605, 4.95, 22.291], [9.04, -0.427, 18.004], [1.087, 1.451, 22.099], [7.864, 5.078, 18.648], [7.432, -0.273, 20.501], [1.079, 4.955, 22.102], [3.611, 1.449, 22.298], [6.373, 3.207, 24.054], [6.303, 1.376, 19.963], [3.933, -0.302, 24.11], [6.23, 8.532, 19.958], [4.95, 3.147, 20.398], [5.802, 6.15, 16.522], [10.671, 5.83, 18.169], [7.747, -0.297, 22.588], [8.04, 7.129, 14.591], [8.858, 4.953, 22.301], [6.372, 6.697, 24.05], [8.882, 6.804, 18.981], [7.744, 3.203, 22.582], [3.581, -0.3, 18.786], [5.079, 1.45, 23.687], [9.387, 9.71, 13.767], [6.333, 1.457, 22.104], [2.192, 6.679, 20.364], [1.123, 6.702, 24.064], [6.334, 8.446, 22.097], [2.495, 3.2, 22.582], [2.496, -0.301, 22.583], [5.834, 4.38, 16.679], [10.245, 3.133, 19.631], [4.708, 7.06, 17.637], [4.862, 1.384, 18.448], [3.172, 6.819, 16.917], [7.915, 1.282, 18.396], [8.454, 9.344, 16.29], [5.272, 4.698, 11.649], [5.506, 6.628, 13.346], [9.13, 8.508, 14.933], [9.058, 1.211, 13.071], [3.009, 0.725, 15.763], [3.997, 2.063, 15.07], [5.452, 1.385, 14.3], [10.084, 3.558, 16.99], [1.282, 1.285, 15.953], [1.569, 2.698, 13.249], [4.491, 3.321, 16.173], [10.62, 0.549, 16.978], [1.053, 6.164, 13.466], [2.169, 8.74, 18.323], [1.835, 2.935, 16.139], [7.265, 8.023, 12.304]]}, "notes_on_the_results": {"known_limit": "Where our DFT code holds a lanthanide's 4f shell in the core, it uses pslibrary's PAW files with an added f projector. That projector was set by agreement with VASP, so a repeat in VASP isn't wholly independent. "}, "run_times": ["melt and quench of 2 cells with the learned potential PET-MAD, 64 runs (167 atoms): 2,065 to 4,726 s each on 4 vCPUs (AMD EPYC, Intel Xeon).", "r²SCAN relaxation in our DFT code, 127 runs (167 atoms): 105 to 1,175 s each on 16 vCPUs (AMD EPYC, Intel Xeon).", "HSE06 single point in our DFT code, 4 runs (167 atoms): 451 to 855 s each on 16 vCPUs (AMD EPYC)."]}